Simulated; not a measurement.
{"formula": "ScZn11", "space_group": "I4_1/amd", "property": "orbital make-up of the electronic states", "method": {"name": "r²SCAN, with Löwdin's projections of the states", "program": "our DFT code", "known_error": "In our tests on 61 crystals, our DFT code and VASP agreed within 0.05 eV on a centre and 1 point on a share nine times in ten, but another choice of orbitals often changes a share by 10 to 60% of itself, and typically moves a centre by 0.1 eV, or by 0.3 for an early metal's d and 0.7 for a metal's p."}, "notes": ["Our DFT code projects the states on free atoms' orbitals, made orthogonal by Löwdin's method, and our own script averages over energy, so counts and shares are approximate.", "A shell's centre is the mean energy of the middle 80% of its filled states, over all its element's atoms, and its marks are the means around their 10% and 90% points. Its count includes its share of the bonds, so a formally empty shell has one too.", "In our tests against measurement (in arXiv:1505.05245 and arXiv:2007.11150), r²SCAN put the d states of Zn and Cd 1.6 to 3.2 eV too high.", "Energies are from the Fermi level, and states are counted down to −17 eV. A shell may have gaps between its marks, so its centre is a mean and needn't be a level. Weight in a distant band can pull a mark far out, and the centre too.", "Densities of states are of both spins, and are converged to about 5%, except beside narrow peaks and in dips. Those at the Fermi level are averaged over about 0.1 eV, so beside a steep edge they take in its tail.", "The d shell of Sc is wide enough to take in part of the neighbours' states, so its weight in the filled states and at the Fermi level can be too high."], "caution": "Some of these results are doubtful; see the notes after them.", "structure": {"origin_choice": 2, "cell": {"a": 10.359, "c": 6.649}, "sites": [["Sc", "4a", 0, 0.75, 0.125], ["Zn", "4b", 0, 0.25, 0.375], ["Zn", "8d", 0, 0, 0.5], ["Zn", "32i", 0.1209, 0.0462, 0.1746]], "relaxed_in": "r²SCAN", "starting_structure": "a calculated one from the Alexandria database"}, "values": {"filled_shells": {"Sc 3d": {"electrons_per_atom": 2.3, "centre_eV": -1.76, "lower_mark_eV": -5.6, "upper_mark_eV": -0.3}, "Zn 3d": {"electrons_per_atom": 10.0, "centre_eV": -8.1, "lower_mark_eV": -8.9, "upper_mark_eV": -7.5}}, "states_at_the_fermi_level_per_eV_per_atom": 0.22, "mean_states_per_eV_per_atom_in_ranges_from_the_fermi_level": {"−1.5 to 0 eV": 0.25, "−0.3 to 0 eV": 0.23, "0 to 0.3 eV": 0.23, "0 to 1.5 eV": 0.34}, "shares_at_the_fermi_level_percent": {"Sc 3d": 32, "Zn 3d": 2, "the rest": 65}, "states_at_the_fermi_level_per_eV_per_atom_of_its_element": {"Sc 3d": 0.86, "Zn 3d": 0.005}}, "ground_state": {"method": "r²SCAN", "program": "our DFT code", "energy_above_hull_meV_per_atom": 21, "magnetic_order": "none"}, "notes_on_the_results": {"notes": ["Within 1.5 eV of the Fermi level the density of states, per eV and atom and averaged over about 0.1 eV, is highest (0.50) at +1.40 eV. Within 1.5 eV of the Fermi level it is lowest (0.17) at −0.45 eV.", "The rest of the states lies in shells that aren't named, such as most elements' outer s, or in no orbital, as between the atoms. At the Fermi level it is so large that the named shells are a poor description. Most metals' empty p shells aren't projected on, so their neighbours' counts and shares take in part of that weight."]}, "run_times": {"this_property": ["Our DFT code, r²SCAN single point with density of states (24 atoms, 7×7×7 k-mesh, 12×12×12 k-mesh for the density of states): 2.5 min on 16 vCPUs (Intel Xeon)."]}}